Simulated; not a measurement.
{"series": "Permittivity and gap: a (110) superlattice of rock-salt MgO and another oxide, with 1 and 1 planes of cations in turn, stress-free", "what_changes": "that oxide", "about": "These values are gathered from the members' own records, and the series may have further members that aren't given here. A pair of members is compared in the methods that have both. The methods disagree on it if two put it in opposite orders, each by more than any stated margin, and it's otherwise too close to tell if one is within that margin. Signs are counted likewise. A percentage is null where the mean size is within the margin. Agreement between methods doesn't show that they're right.", "quantities": [{"quantity": "1000 over the static permittivity normal to the layers", "methods_and_checks": ["DFT in VASP at 0 K, in small ordered cells, from structures that the learned potential PET-MAD proposed. Each functional has its own relaxations. Of the checks against measurements that bear on such cells, r²SCAN+rVV10 passed 2 and missed none, as the members' records say. None was of a superlattice. Measured films of about Mg₁₃Be₃O₁₆ have a permittivity of 18 (Lee and others), nearly twice MgO's, which this method misses: r²SCAN+rVV10 gives about 9.6, against MgO's 9.5."], "members": [{"member": "BeO", "note": "By formal charges, its ions' shifts give a polarisation in µC/cm² of 57.5 in r²SCAN+rVV10, 56.8 in PBEsol and 57.3 in the LDA. Its own record lists a doubt.", "r²SCAN+rVV10": 130.4, "PBEsol": 123.6, "LDA": 129.3}, {"member": "CaO", "r²SCAN+rVV10": 27.2, "PBEsol": 29.3, "LDA": 34.4}, {"member": "ZnO", "r²SCAN+rVV10": 67.2, "PBEsol": 60.2, "LDA": 64.9}], "agreement": {"margin": 0.9, "all methods": {"on_each_member's_sign": {"agree": 3, "disagree": 0}, "on_each_pair's_order": {"agree": 3, "disagree": 0}}, "PBEsol against r²SCAN+rVV10": {"on_each_member's_sign": {"agree": 3, "disagree": 0}, "on_each_pair's_order": {"agree": 3, "disagree": 0}, "mean_difference": -3.9, "mean_absolute_difference_as_percent_of_the_mean_size": 7.1, "mean_absolute_difference_in_changes_between_members_as_percent_of_their_mean_size": 8.8}, "LDA against r²SCAN+rVV10": {"on_each_member's_sign": {"agree": 3, "disagree": 0}, "on_each_pair's_order": {"agree": 3, "disagree": 0}, "mean_difference": 1.27, "mean_absolute_difference_as_percent_of_the_mean_size": 4.7, "mean_absolute_difference_in_changes_between_members_as_percent_of_their_mean_size": 9.2}}}, {"quantity": "1000 over the mean static permittivity", "methods_and_checks": ["DFT in VASP at 0 K, in small ordered cells, from structures that the learned potential PET-MAD proposed. Each functional has its own relaxations. Of the checks against measurements that bear on such cells, r²SCAN+rVV10 passed 2 and missed none, as the members' records say. None was of a superlattice. Measured films of about Mg₁₃Be₃O₁₆ have a permittivity of 18 (Lee and others), nearly twice MgO's, which this method misses: r²SCAN+rVV10 gives about 9.6, against MgO's 9.5."], "members": [{"member": "BeO", "note": "By formal charges, its ions' shifts give a polarisation in µC/cm² of 57.5 in r²SCAN+rVV10, 56.8 in PBEsol and 57.3 in the LDA. Its own record lists a doubt.", "r²SCAN+rVV10": 131.2, "PBEsol": 125.7, "LDA": 130.0}, {"member": "CaO", "r²SCAN+rVV10": 24.0, "PBEsol": 26.7, "LDA": 31.7}, {"member": "ZnO", "r²SCAN+rVV10": 67.8, "PBEsol": 61.0, "LDA": 65.8}], "agreement": {"margin": 0.9, "all methods": {"on_each_member's_sign": {"agree": 3, "disagree": 0}, "on_each_pair's_order": {"agree": 3, "disagree": 0}}, "PBEsol against r²SCAN+rVV10": {"on_each_member's_sign": {"agree": 3, "disagree": 0}, "on_each_pair's_order": {"agree": 3, "disagree": 0}, "mean_difference": -3.2, "mean_absolute_difference_as_percent_of_the_mean_size": 6.7, "mean_absolute_difference_in_changes_between_members_as_percent_of_their_mean_size": 8.9}, "LDA against r²SCAN+rVV10": {"on_each_member's_sign": {"agree": 3, "disagree": 0}, "on_each_pair's_order": {"agree": 3, "disagree": 0}, "mean_difference": 1.5, "mean_absolute_difference_as_percent_of_the_mean_size": 4.9, "mean_absolute_difference_in_changes_between_members_as_percent_of_their_mean_size": 9.0}}}, {"quantity": "the permittivity between fields of ±1 MV/cm normal to the layers", "methods_and_checks": ["DFT in VASP at 0 K, in small ordered cells, from structures that the learned potential PET-MAD proposed. Each functional has its own relaxations. For such cells it has no check against measurements."], "members": [{"member": "BeO", "note": "Its own record lists a doubt.", "r²SCAN+rVV10": 7.66, "PBEsol": 8.09, "LDA": 7.73}, {"member": "CaO", "r²SCAN+rVV10": 36.8, "PBEsol": 34.2, "LDA": 29.0}, {"member": "ZnO", "r²SCAN+rVV10": 15.0, "PBEsol": 16.6, "LDA": 15.4}], "agreement": {"margin": 0.9, "all methods": {"on_each_member's_sign": {"agree": 3, "disagree": 0}, "on_each_pair's_order": {"agree": 3, "disagree": 0}}, "PBEsol against r²SCAN+rVV10": {"on_each_member's_sign": {"agree": 3, "disagree": 0}, "on_each_pair's_order": {"agree": 3, "disagree": 0}, "mean_difference": -0.19, "mean_absolute_difference_as_percent_of_the_mean_size": 7.8, "mean_absolute_difference_in_changes_between_members_as_percent_of_their_mean_size": 14.4}, "LDA against r²SCAN+rVV10": {"on_each_member's_sign": {"agree": 3, "disagree": 0}, "on_each_pair's_order": {"agree": 3, "disagree": 0}, "mean_difference": -2.44, "mean_absolute_difference_as_percent_of_the_mean_size": 13.9, "mean_absolute_difference_in_changes_between_members_as_percent_of_their_mean_size": 28.1}}}, {"quantity": "the gap, in eV", "methods_and_checks": ["DFT in VASP at 0 K, in small ordered cells, from structures that the learned potential PET-MAD proposed. Each functional has its own relaxations, but for the hybrids and any G₀W₀, which are on the r²SCAN+rVV10 structures. Of the checks against measurements that bear on such cells, HSE06 passed 1 and missed none, as the members' records say. None was of a superlattice."], "members": [{"member": "BeO", "note": "Its own record lists a doubt.", "r²SCAN+rVV10": 5.63, "PBEsol": 4.7, "LDA": 4.96, "HSE06": 6.69, "dielectric-dependent hybrid": 8.21}, {"member": "CaO", "r²SCAN+rVV10": 4.11, "PBEsol": 3.28, "LDA": 3.53, "HSE06": 4.99, "dielectric-dependent hybrid": 5.93, "G₀W₀": 5.68}, {"member": "ZnO", "r²SCAN+rVV10": 2.34, "PBEsol": 1.56, "LDA": 1.8, "HSE06": 3.55, "dielectric-dependent hybrid": 4.14, "G₀W₀": 3.8}], "agreement": {"margin": 0.02, "all methods": {"on_each_member's_sign": {"agree": 3, "disagree": 0}, "on_each_pair's_order": {"agree": 3, "disagree": 0}}, "PBEsol against r²SCAN+rVV10": {"on_each_member's_sign": {"agree": 3, "disagree": 0}, "on_each_pair's_order": {"agree": 3, "disagree": 0}, "mean_difference": -0.847, "mean_absolute_difference_as_percent_of_the_mean_size": 21.0, "mean_absolute_difference_in_changes_between_members_as_percent_of_their_mean_size": 4.6}, "LDA against r²SCAN+rVV10": {"on_each_member's_sign": {"agree": 3, "disagree": 0}, "on_each_pair's_order": {"agree": 3, "disagree": 0}, "mean_difference": -0.597, "mean_absolute_difference_as_percent_of_the_mean_size": 14.8, "mean_absolute_difference_in_changes_between_members_as_percent_of_their_mean_size": 4.0}, "HSE06 against r²SCAN+rVV10": {"on_each_member's_sign": {"agree": 3, "disagree": 0}, "on_each_pair's_order": {"agree": 3, "disagree": 0}, "mean_difference": 1.05, "mean_absolute_difference_as_percent_of_the_mean_size": 26.1, "mean_absolute_difference_in_changes_between_members_as_percent_of_their_mean_size": 10.0}, "dielectric-dependent hybrid against r²SCAN+rVV10": {"on_each_member's_sign": {"agree": 3, "disagree": 0}, "on_each_pair's_order": {"agree": 3, "disagree": 0}, "mean_difference": 2.07, "mean_absolute_difference_as_percent_of_the_mean_size": 51.3, "mean_absolute_difference_in_changes_between_members_as_percent_of_their_mean_size": 23.7}, "G₀W₀ against r²SCAN+rVV10": {"on_each_member's_sign": {"agree": 2, "disagree": 0}, "on_each_pair's_order": {"agree": 1, "disagree": 0}, "mean_difference": 1.51, "mean_absolute_difference_as_percent_of_the_mean_size": 47.0, "mean_absolute_difference_in_changes_between_members_as_percent_of_their_mean_size": 6.2}}}]}